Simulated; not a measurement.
{"material": "amorphous Sb₁₇Se₆₈S₁₅", "family": "selector and phase-change alloys", "design": {"base": "Se", "second": "Sb", "second_percent": 17, "third": "S", "third_percent": 15, "fourth": null, "fourth_percent": 0}, "nominal_atomic_percent": {"S": 15.0, "Sb": 17.0, "Se": 68.0}, "method": "One cell of this glass. A learned potential (a NEP) made a melt of about 100 atoms at 1400 K. The DFT code then cooled it on r²SCAN+rVV10's own forces, from 1200 to 300 K at 14 K/ps under 0.3 GPa, at Γ, with large-core PAW datasets, a cutoff of 300 eV, a smearing of 0.15 eV, steps of 7 fs and a loose convergence of the electrons. It then relaxed the atoms and the volume at 0 K, with its usual datasets. One cell's values scatter about the glass's. The load was chosen to bring six trial glasses near their measured densities when a learned potential cooled them. So fast a quench leaves more disorder than a real glass has, and the composition may really crystallise or unmix. The DFT code calculated the cells in r²SCAN+rVV10 at Γ, without spin. A cell counts as relaxed if no force is over 0.15 eV/Å. A learned potential proposes how the ions follow a strain or a field, and directions in which it slides are pinned. That can leave one cell's modulus a fifth too high. The moduli are Voigt's averages, an upper bound. Neighbours are counted within 0.4 Å of the sum of their covalent radii but not across four-membered rings, and their means are over the atoms. The mean bond length averages each kind of bond's median. The formation energy is from the elements' crystals, in the same build and at the same cutoff but on their own k-meshes, with no correction. The electrons' responses are plain r²SCAN's. ε∞ and the Born charges are by perturbation theory, on a shifted 2×2×2 mesh. The spectrum is the DFT code's, of independent electrons on a 2×2×2 mesh, with the empty bands raised by HSE06's shift. Tauc's line is fitted where α is 100,000 to 400,000 per cm. The index is at 1550 nm, from that spectrum alone. The index leaves out the defects' absorption, below the Tauc gap or under 0.25 eV in r²SCAN. From that cut up to the foot of the range of Tauc's fit, or to 0.2 eV above the cut if that is higher, ε₂ is capped by a curve of Tauc's form, (1 − cut/E)², which is scaled to meet the spectrum there, so that ε₂ falls to zero with no step. That shape is a choice. The cut, and the share of ε₂ that the cap keeps, are the whole glass's. A nearly gapless cell's index can be a fifth from the others'. In plain r²SCAN this cell's gap is 1.34 eV at Γ, but 1.26 eV on the spectrum's mesh, so a gap at Γ overstates its band gap.", "check_against_measurements": "None of these values has been checked against measurements.", "atoms_in_the_cell": {"S": 15, "Sb": 16, "Se": 66}, "density_g_per_cm3": 4.117, "youngs_modulus_gpa": null, "mean_coordination": 2.165, "mean_bond_length_angstrom": 2.435, "formation_energy_ev_per_atom": -0.018, "static_dielectric_constant": 9.17, "refractive_index": 2.603, "tauc_gap_ev": 1.619, "bulk_modulus_gpa": null, "shear_modulus_gpa": null, "electronic_dielectric_constant": 6.922, "hse06_gap_between_levels_at_gamma_ev": 1.871, "failures": [], "structure_relaxed_by_dft": {"cubic_cell_side_angstrom": 14.552, "positions_angstrom": {"S": [[9.081, 12.396, 0.349], [7.007, 9.262, 3.36], [5.485, 12.806, 14.291], [2.462, 10.211, 9.531], [2.191, 13.948, 9.672], [14.304, 12.495, 4.62], [13.378, 8.309, 4.166], [5.066, 1.612, 13.78], [9.96, 10.858, 11.657], [14.216, 5.051, 11.18], [4.523, 5.235, 7.846], [8.121, 14.194, 11.706], [3.005, 6.606, 13.505], [5.027, 4.205, 11.468], [9.626, 7.386, 11.912]], "Sb": [[12.397, 2.806, 13.439], [11.527, 12.384, 0.076], [7.977, 11.922, 12.731], [4.102, 2.83, 8.107], [8.23, 4.468, 1.858], [5.32, 4.048, 13.97], [1.266, 12.541, 6.573], [13.316, 6.725, 2.307], [0.04, 0.664, 9.625], [3.253, 5.872, 11.146], [3.779, 5.725, 5.551], [1.418, 3.137, 2.975], [3.338, 13.476, 0.826], [6.515, 1.095, 1.168], [5.842, 0.11, 10.984], [1.077, 5.35, 14.369]], "Se": [[1.538, 0.476, 3.105], [8.459, 13.152, 4.504], [4.657, 0.108, 2.704], [5.681, 9.759, 11.044], [1.233, 6.105, 6.087], [4.577, 14.478, 6.497], [7.524, 11.674, 9.04], [7.526, 6.654, 11.926], [9.272, 4.535, 7.608], [10.961, 2.324, 11.357], [13.308, 8.38, 8.691], [6.999, 7.112, 6.636], [0.653, 10.699, 12.916], [14.339, 10.904, 1.95], [11.376, 7.732, 4.981], [11.021, 4.442, 10.347], [4.638, 12.682, 12.248], [1.103, 4.278, 7.55], [5.577, 12.948, 8.897], [2.106, 3.054, 0.449], [10.036, 7.515, 3.057], [3.243, 11.254, 2.211], [7.636, 4.067, 9.247], [6.434, 7.712, 10.135], [9.003, 9.563, 2.49], [3.587, 12.695, 5.369], [5.999, 3.325, 2.502], [13.401, 3.077, 2.432], [6.694, 2.101, 8.426], [9.569, 9.001, 8.407], [1.189, 11.925, 10.072], [13.948, 0.044, 4.126], [9.376, 2.31, 4.725], [11.733, 1.229, 8.13], [11.824, 14.537, 1.456], [4.248, 8.315, 5.579], [12.536, 4.757, 3.837], [9.871, 9.191, 13.141], [8.533, 8.879, 6.318], [5.643, 9.072, 0.14], [6.061, 7.755, 2.03], [11.983, 10.885, 2.169], [3.38, 9.639, 0.499], [0.976, 9.942, 6.591], [13.108, 4.486, 9.285], [9.713, 2.362, 2.398], [14.399, 1.113, 13.131], [10.672, 1.05, 14.233], [0.24, 2.425, 6.3], [0.217, 9.345, 0.248], [7.665, 0.702, 5.051], [9.174, 13.205, 8.263], [9.979, 12.476, 6.225], [3.377, 9.469, 11.418], [7.962, 5.157, 5.744], [1.346, 6.346, 2.235], [13.065, 13.858, 7.974], [12.448, 2.602, 6.296], [13.42, 14.112, 11.659], [13.522, 8.302, 11.009], [7.983, 3.892, 13.886], [11.236, 7.31, 8.373], [2.183, 9.104, 4.76], [13.169, 10.529, 11.768], [1.531, 3.866, 11.362], [3.841, 2.134, 5.622]]}}, "notes_on_the_results": {"why_null": "Values of youngs_modulus_gpa, bulk_modulus_gpa and shear_modulus_gpa that aren't known to be sound are left out."}, "run_times": ["melt and quench on a learned NEP in LAMMPS, and an anneal on PET-MAD-S 1.6, of which only 4 hot melts are used here, 6 runs (97 to 103 atoms): 709 to 986 s each on 4 vCPUs (AMD EPYC, Intel Xeon).", "r²SCAN+rVV10 dynamics in the DFT code, for one of a quench's four stages, 16 runs (97 to 103 atoms): 221 to 325 s each on one H100.", "r²SCAN+rVV10 relaxation, 4 runs (97 to 103 atoms): 302 to 472 s each on 8 vCPUs (Intel Xeon).", "r²SCAN optical spectrum and HSE06 levels in the DFT code, 4 runs (97 to 103 atoms): 180 to 519 s each on 16 vCPUs (Intel Xeon).", "r²SCAN+rVV10 elastic constants in the DFT code, with the ions' moves proposed by the learned potential PET-MAD-S 1.6, 4 runs (97 to 103 atoms): 240 to 520 s each on 16 vCPUs (AMD EPYC, Intel Xeon).", "r²SCAN response to a field in the DFT code, 4 runs (97 to 103 atoms): 19 to 30 s each on one H100.", "r²SCAN+rVV10 force constants in the DFT code, along moves proposed by the learned potential PET-MAD-S 1.6, 4 runs (97 to 103 atoms): 134 to 416 s each on 16 vCPUs (AMD EPYC, Intel Xeon)."]}